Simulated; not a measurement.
{"property": "binding energies and charge levels of a defect pair", "host": "wurtzite GaN", "formula": "GaN", "space_group": "P6_3mc", "defect": "Be on a site of Ga next to Li on a site of Ga", "symbol": "Be_Ga–Li_Ga", "method": "The defects' values and the gaps are calculated by DFT, and not measured. The main ones are the hybrid HSE06's, with r²SCAN's beside them where those were obtained. The program is the DFT code, a plane-wave PAW code, at 420 eV, with one mean-value k-point in each supercell. In every functional the cell is held at r²SCAN's lattice, and the host's sites and the distances between them are r²SCAN's. At each charge r²SCAN relaxed many starts in the small cell (sites, bonds made or broken, spins and random moves), and the best of those in the main cell. HSE06 then relaxed the best few at the charges that might be stable, with further starts where a carrier might settle on one atom. Charged cells have Kumagai and Oba's correction (Phys. Rev. B 89, 195205), by our own code, with the static permittivity. Band edges are the perfect crystal's in the same functional, a hybrid's from a coarse mesh plus r²SCAN's change to a fine one, and they aren't shifted to the measured gap. As a check of the size, r²SCAN's lowest structures were relaxed again in the large cell. There is no spin–orbit coupling, dispersion term or vibrational energy. Each run's spin is collinear and fixed. Open shells with no net spin were tried only on dangling bonds in a covalent crystal, or where some moments had turned over by themselves. Holes on separate anions were mostly tried only with parallel spins, so their net spin is undecided.", "known_error": "Against 60 measured levels of pairs, most of them in Si and none a deep one in an oxide, this method's HSE06 missed by 0.09 eV on average and by at most 0.42, so close levels or spins may be in the wrong order, and 14 of the 60 came out metastable or at or beyond a band's edge. Against 18 measured binding energies HSE06 missed by 0.21 eV on average and by at most 0.74, nearly always binding too strongly. Other functionals' values weren't checked against measurements. Levels in wide-gap oxides and nitrides are probably less sure, since they move with the share of exact exchange. The large cell moved about 95% of r²SCAN's levels and bindings by 0.09 eV or less, though it tends to move a layered host's further. Searching 61 defects again, with three times the random moves, found a lower state in HSE06 for 5 of them, by 0.2 to 0.5 eV, and at 7 of 183 stable charges.", "definitions": "The two parts are nearest neighbours of their kinds of site, and an interstitial lies beside its partner or on an atom beside it. A binding energy is the separate parts' energy less the pair's, so it's positive where they attract. At a fixed charge the parts share it in the cheapest way that their counted states allow, which may leave a hole (h⁺) or an electron (e⁻) to the crystal. At a given Fermi level each has its own stable charge, and electrons come and go at that level. A neutral defect is the lowest of its neutral state and its charged ones with their carriers given to the crystal, at the band's edge or self-trapped. Each charge has the lowest sites, shape and spin that were found for it, so a level may join states on unlike sites. Levels are thermodynamic. Stable charges, structures and unlabelled values are HSE06's. A level at or just beyond an edge is of a localised state, and may lie inside the real gap, above all where HSE06's is too narrow. Another functional's values are for the same charges, from its own valence band, and may lie outside its own gap. They're left out where no such state was obtained in it, or its lowest isn't counted. A state isn't counted if a carrier has over 30% of its weight spread on the far half of the atoms, so shallow, hydrogen-like levels are missing, and such a donor or acceptor shows as charged across the gap. Nor is one in which the host breaks down at an extreme charge, by joining its anions with more holes than the parts bring or by further atoms leaving their sites, though most that have a milder charge's shape do count, as do most pairs with v_O at +2. Such states weren't searched in full. A state's energy is its cell's less the perfect cell's, with its electrons exchanged at the valence band's top and no reservoir for its atoms. Its nearest atoms are in Å from its middle. An atom's moment is the spin in its share of the cell, which can be a neighbour's dangling bond's. A small v is a vacancy.", "notes_with_values_in_HSE06_unless_they_name_another_method": ["Some of these results are doubtful; see the notes after them."], "band_gap_eV": {"HSE06": 3.2, "r2SCAN": 2.35}, "binding_energies": {"at_fixed_charge": [{"reaction": "Be_Ga(0) + Li_Ga(+1) → Be_Ga–Li_Ga(+1)", "doubt": "Undecided, since in HSE06 it would move by +0.8 eV with the rearranged states that aren't counted.", "binding_eV": {"HSE06": 1.27}}, {"reaction": "Be_Ga(0) + Li_Ga(0) → Be_Ga–Li_Ga(0)", "binding_eV": {"HSE06": 1.13, "r2SCAN": 0.52}}, {"reaction": "Be_Ga(-1) + Li_Ga(-1) → Be_Ga–Li_Ga(-2)", "binding_eV": {"HSE06": -0.03, "r2SCAN": -0.09, "r2SCAN_in_the_large_cell": -0.09}}, {"reaction": "Be_Ga(-1) + Li_Ga(-2) → Be_Ga–Li_Ga(-3)", "binding_eV": {"HSE06": -0.91, "r2SCAN": -0.9, "r2SCAN_in_the_large_cell": -0.9}}], "by_fermi_level_in_HSE06": [{"fermi_level": "the valence band's top", "reaction": "Be_Ga(0) + Li_Ga(+1) → Be_Ga–Li_Ga(+1)", "doubt": "Undecided, since in HSE06 it would move by +0.6 eV with the rearranged states that aren't counted.", "binding_eV": {"HSE06": 1.27}}, {"fermi_level": "mid-gap", "reaction": "Be_Ga(-1) + Li_Ga(-2) → Be_Ga–Li_Ga(-2) + e⁻", "binding_eV": {"HSE06": -0.45}}, {"fermi_level": "the conduction band's bottom", "reaction": "Be_Ga(-1) + Li_Ga(-2) → Be_Ga–Li_Ga(-3)", "binding_eV": {"HSE06": -0.91}}], "between_neutral_defects_in_HSE06": {"binding_eV": {"HSE06": 1.13}, "with_their_carriers_in_the_crystal": []}, "further_apart_in_r2SCAN": {"charge": -3, "about": "Some pairings beyond nearest neighbours, on the nearest pair's kinds of site, each relaxed once at its spin, with no search. A negative energy means that it's bound more strongly.", "pairings": [{"sites_apart_Å": 4.5, "energy_above_the_nearest_pair_eV": {"r2SCAN": -0.31}}, {"sites_apart_Å": 4.5, "energy_above_the_nearest_pair_eV": {"r2SCAN": -0.3}}, {"sites_apart_Å": 4.5, "energy_above_the_nearest_pair_eV": {"r2SCAN": -0.29}}, {"sites_apart_Å": 4.5, "energy_above_the_nearest_pair_eV": {"r2SCAN": -0.27}}]}}, "stable_charges_in_HSE06": [1, 0, -2, -3], "charge_transition_levels": [{"transition": "(+1/0)", "above_valence_band_eV": {"HSE06": 0.19}, "below_conduction_band_in_HSE06_eV": 3.01}, {"transition": "(0/-2)", "above_valence_band_eV": {"HSE06": 1.08, "r2SCAN": 0.39, "r2SCAN_in_the_large_cell": 0.4}, "below_conduction_band_in_HSE06_eV": 2.12}, {"transition": "(-2/-3)", "above_valence_band_eV": {"HSE06": 2.05, "r2SCAN": 1.53, "r2SCAN_in_the_large_cell": 1.53}, "below_conduction_band_in_HSE06_eV": 1.14}], "levels_of_metastable_charges_between": [{"transition": "(0/-1)", "above_valence_band_eV": {"HSE06": 1.2, "r2SCAN": 0.23}, "below_conduction_band_in_HSE06_eV": 2.0}, {"transition": "(-1/-2)", "above_valence_band_eV": {"HSE06": 0.96, "r2SCAN": 0.55}, "below_conduction_band_in_HSE06_eV": 2.24}], "parts_alone": {"Be_Ga": {"stable_charges_in_HSE06": [0, -1], "charge_transition_levels": [{"transition": "(0/-1)", "above_valence_band_eV": {"HSE06": 0.41, "r2SCAN": -0.09}, "below_conduction_band_in_HSE06_eV": 2.79}]}, "Li_Ga": {"stable_charges_in_HSE06": [1, 0, -1, -2], "charge_transition_levels": [{"transition": "(+1/0)", "above_valence_band_eV": {"HSE06": 0.05, "r2SCAN": -0.15, "r2SCAN_in_the_large_cell": -0.08}, "below_conduction_band_in_HSE06_eV": 3.15}, {"transition": "(0/-1)", "above_valence_band_eV": {"HSE06": 0.59, "r2SCAN": 0.26, "r2SCAN_in_the_large_cell": 0.24}, "below_conduction_band_in_HSE06_eV": 2.61}, {"transition": "(-1/-2)", "above_valence_band_eV": {"HSE06": 1.17, "r2SCAN": 0.72, "r2SCAN_in_the_large_cell": 0.72}, "below_conduction_band_in_HSE06_eV": 2.03}]}}, "states": [{"method": "HSE06", "charge": 2, "stable_for_fermi_levels_eV": null, "net_spin_μB": 1, "structure": "One Li lies on a 4-fold site of Ga, with 3 N at 1.90 to 2.20 Å. One Be lies 0.33 Å from a 4-fold site of Ga, with 4 N at 1.66 to 1.89 Å. Those two atoms are 3.28 Å apart. Of the host's other atoms, these have drawn together: N–N from 3.18 to 1.38 Å. Of the host's other atoms, these have drawn apart: N–Ga from 1.95 to 3.25 Å. Its largest moments, in μB, are 0.74 on N, -0.73 on N, 0.39 on N and 0.38 on N. With opposed moments it may be a broken-symmetry stand-in, in which case the true spin state and the gaps to other spins may differ.", "energy_eV": {"HSE06": 7274.638}, "of_which_Kumagai_Oba_correction_eV": 0.253}, {"method": "HSE06", "charge": 1, "stable_for_fermi_levels_eV": [0.0, 0.19], "net_spin_μB": 2, "structure": "One N lies between the sites, with 1 N at 1.37 Å, 1 Li at 1.94 Å and 2 Ga at 2.00 to 2.01 Å. One Li lies 0.34 Å from a 4-fold site of Ga, with 4 N at 1.86 to 2.04 Å. One Be lies 0.48 Å from a 4-fold site of Ga, with 3 N at 1.70 Å. A 4-fold site of N is empty, 1.03 Å from the N, 2.07 Å from the Li and 2.43 Å from the Be. Of the host's other atoms, these have drawn apart: N–Ga from 1.95 to 3.25 Å. Its largest moments, in μB, are 0.77 on N, 0.42 on N, 0.41 on N and 0.11 on Li.", "energy_eV": {"HSE06": 7274.071}, "of_which_Kumagai_Oba_correction_eV": -0.022, "nearest_atoms": ["N -0.83 -0.83 -0.61", "Li -1.37 0.67 0.49", "Be 2.09 0.65 0.47", "N -2.20 -0.82 -0.60", "N 3.19 -0.40 -0.27", "N 1.73 0.44 2.12", "N 1.73 2.14 -0.28", "N -1.47 0.47 2.33", "Ga 0.01 -0.50 -2.40", "Ga 0.00 -2.43 0.30", "N -1.46 2.49 -0.44", "N -1.49 -3.45 -0.36"], "next_state_found": {"method": "HSE06", "higher_by_eV": {"HSE06": 0.05}, "net_spin_μB": 2, "structure": "One N lies between the sites, with 1 N at 1.37 Å, 1 Li at 1.93 Å and 2 Ga at 2.00 to 2.02 Å. One Li lies 0.34 Å from a 4-fold site of Ga, with 4 N at 1.85 to 2.08 Å. One Be lies 0.48 Å from a 4-fold site of Ga, with 3 N at 1.70 to 1.71 Å. A 4-fold site of N is empty, 1.03 Å from the N, 2.05 Å from the Li and 2.43 Å from the Be. Of the host's other atoms, these have drawn apart: N–Ga from 1.95 to 3.24 Å. Its largest moments, in μB, are 0.75 on N, 0.42 on N, 0.41 on N and 0.11 on Li."}}, {"method": "HSE06", "charge": 0, "stable_for_fermi_levels_eV": [0.19, 1.08], "net_spin_μB": 1, "structure": "One N lies between the sites, with 1 N at 1.37 Å, 1 Li at 1.97 Å and 2 Ga at 2.00 Å. One Li lies 0.33 Å from a 4-fold site of Ga, with 4 N at 1.88 to 2.03 Å. One Be lies 0.48 Å from a 4-fold site of Ga, with 3 N at 1.70 Å. A 4-fold site of N is empty, 1.05 Å from the N, 2.10 Å from the Li and 2.43 Å from the Be. Of the host's other atoms, these have drawn apart: N–Ga from 1.95 to 3.25 Å. Its largest moments, in μB, are 0.43 on N and 0.40 on N.", "energy_eV": {"HSE06": 7274.259}, "of_which_Kumagai_Oba_correction_eV": 0, "nearest_atoms": ["N -0.82 -0.86 -0.60", "Li -1.40 0.69 0.47", "Be 2.10 0.66 0.47", "N -2.19 -0.85 -0.60", "N 1.74 2.15 -0.27", "N 1.75 0.44 2.12", "N 3.20 -0.40 -0.27", "N -1.45 2.36 -0.39", "N -1.46 0.45 2.35", "Ga 0.01 -2.43 0.31", "Ga 0.01 -0.49 -2.38", "N -1.47 -3.47 -0.36"], "next_state_found": {"method": "HSE06", "higher_by_eV": {"HSE06": 0.4}, "net_spin_μB": 1, "structure": "One Be lies 0.34 Å from a 4-fold site of Ga, with 4 N at 1.66 to 1.95 Å. One Li lies on a 4-fold site of Ga, with 3 N at 1.94 to 1.95 Å. Those two atoms are 3.36 Å apart. Of the host's other atoms, these have drawn together: N–N from 3.18 to 1.38 Å. Of the host's other atoms, these have drawn apart: Ga–N from 1.95 to 3.22 Å. Its largest moments, in μB, are 0.42 on N and 0.36 on N."}}, {"method": "HSE06", "charge": -1, "stable_for_fermi_levels_eV": null, "net_spin_μB": 2, "structure": "One Be lies on a 4-fold site of Ga, with 4 N at 1.79 to 1.82 Å. One Li lies on a 4-fold site of Ga, with 4 N at 1.92 to 2.34 Å. Those two atoms are 3.29 Å apart. Its largest moments, in μB, are 0.79 on N and 0.77 on N.", "energy_eV": {"HSE06": 7275.459}, "of_which_Kumagai_Oba_correction_eV": 0.346}, {"method": "HSE06", "charge": -2, "stable_for_fermi_levels_eV": [1.08, 2.05], "net_spin_μB": 1, "structure": "One Be lies on a 4-fold site of Ga, with 4 N at 1.78 to 1.83 Å. One Li lies on a 4-fold site of Ga, with 4 N at 1.96 to 2.42 Å. Those two atoms are 3.36 Å apart. Its largest moments, in μB, are 0.81 on N.", "energy_eV": {"HSE06": 7276.416}, "of_which_Kumagai_Oba_correction_eV": 1.014, "nearest_atoms": ["Be -0.86 -1.44 -0.01", "Li 0.86 1.44 0.01", "N -1.08 0.18 -0.71", "N 0.62 -2.25 -0.64", "N -0.87 -1.39 1.80", "N -2.37 -2.25 -0.64", "N 2.38 0.42 -0.70", "N 0.72 1.38 1.98", "N 0.72 3.29 -0.70"], "next_state_found": {"method": "HSE06", "higher_by_eV": {"HSE06": 0.52}, "net_spin_μB": 1, "structure": "One Be lies on a 4-fold site of Ga, with 4 N at 1.72 to 1.87 Å. One Li lies on a 4-fold site of Ga, with 4 N at 1.97 to 2.41 Å. Those two atoms are 3.11 Å apart. Its largest moments, in μB, are 0.76 on N."}}, {"method": "HSE06", "charge": -3, "stable_for_fermi_levels_eV": [2.05, 3.2], "net_spin_μB": 0, "structure": "One Be lies on a 4-fold site of Ga, with 4 N at 1.71 to 1.87 Å. One Li lies on a 4-fold site of Ga, with 4 N at 2.04 to 2.08 Å. Those two atoms are 3.09 Å apart.", "energy_eV": {"HSE06": 7278.47}, "of_which_Kumagai_Oba_correction_eV": 2.037, "nearest_atoms": ["Be -0.79 -1.33 -0.01", "Li 0.79 1.33 0.01", "N -0.85 0.27 -0.60", "N 0.72 -2.24 -0.59", "N -2.29 -2.27 -0.59", "N -0.78 -1.38 1.86", "N 2.49 0.43 -0.65", "N 0.82 1.39 2.06", "N 0.82 3.30 -0.65"]}], "search": {"charges_tried": [-5, -4, -3, -2, -1, 0, 1, 2, 3], "r2SCAN_relaxations_in_the_small_cell": 402, "r2SCAN_relaxations_in_the_main_cell": 48, "HSE06_relaxations": 40}, "host_crystal": {"lattice": "relaxed in r²SCAN", "primitive_cell_Å": ["3.1830 0.0000 0.0000", "-1.5915 2.7566 0.0000", "0.0000 0.0000 5.1833"], "atoms_Å": ["Ga 0.0000 1.8377 0.0001", "Ga 1.5915 0.9189 2.5917", "N 0.0000 1.8377 1.9530", "N 1.5915 0.9189 4.5447"], "static_permittivity_in_r2SCAN_xx_yy_zz": [9.6, 9.6, 10.6], "supercells": {"small": {"atoms": 72, "nearest_image_Å": 9.9}, "main": {"atoms": 156, "nearest_image_Å": 12.6, "matrix": [[3, -1, 1], [-2, -3, 2], [1, -2, -2]], "k_point": [0.23, 0.27, 0.25]}, "large": {"atoms": 312, "nearest_image_Å": 16.4}}}, "notes_on_the_results": {"notes_with_values_in_HSE06_unless_they_name_another_method": ["Be_Ga–Li_Ga(+1) has more of the host's atoms off their sites than at -3, so its further carriers may be held by the rearranged host as much as by the defect.", "Be_Ga–Li_Ga(0) has more of the host's atoms off their sites than at -3, so its further carriers may be held by the rearranged host as much as by the defect.", "Be_Ga–Li_Ga(+1) has a state in which atoms of the host have joined or left their sites to take the further holes, which isn't counted. It would lie under the less positive charges for a Fermi level below 0.99 eV. The state that is given lies 0.80 eV above it.", "Be_Ga–Li_Ga(+2) has a state in which atoms of the host have joined or left their sites to take the further holes, which isn't counted. It would lie under the less positive charges for a Fermi level below 0.41 eV.", "Be_Ga–Li_Ga(+3) has a state in which atoms of the host have joined or left their sites to take the further holes, which isn't counted. It would lie under the less positive charges for a Fermi level below 0.48 eV.", "Li_Ga(+1) has another spin within 0.1 eV, so its spin is undecided.", "Li_Ga(+3) has a state in which atoms of the host have joined or left their sites to take the further holes, which isn't counted. It would lie under the less positive charges for a Fermi level below 0.22 eV.", "Li_Ga(+4) has a state in which atoms of the host have joined or left their sites to take the further holes, which isn't counted. It would lie under the less positive charges for a Fermi level below 0.18 eV."]}, "run_times": ["search of many r²SCAN relaxations, four at a time, in the small cell, 13 runs (72 atoms): 361 to 1,725 s each on 16 vCPUs (AMD EPYC, Intel Xeon).", "r²SCAN relaxation, in the main cell, 53 runs: 49 to 405 s each on 8 vCPUs (AMD EPYC, Intel Xeon).", "HSE06 band edges, in the primitive cell (4 atoms): 11 s on 32 vCPUs (AMD EPYC).", "r²SCAN band edges, in the primitive cell, 2 runs (4 atoms): 6 to 9 s each on 32 vCPUs (AMD EPYC).", "HSE06 relaxation, in the main cell, 41 runs: 6 to 27 s each on one H100.", "r²SCAN relaxation, in the large cell: 58 s on 32 vCPUs (AMD EPYC).", "r²SCAN relaxation, in the large cell, 4 runs: 5 to 25 s each on one H100."]}